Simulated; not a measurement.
{"formula": "Ca8AsP3I4", "space_group": "R-3m", "property": "point defect", "of": {"defect": "La on Ca's site", "site": ["Ca", "6c", 0, 0, 0.2697]}, "method": {"name": "HSE06 supercell at one k-point, with the atoms held where r²SCAN+rVV10 left them after a search in PBEsol, and corrected for its size", "program": "VASP 6.6.1, with our DFT code for the band gap and the permittivities, and pydefect 0.10.1 for the correction"}, "notes": ["Charges from +1 to −3 were calculated, in a supercell of 64 atoms whose images lie 12.4 Å apart. There, at one mean-value k-point, away from Γ, VASP relaxed 21 defect structures with PBEsol, and then, with r²SCAN+rVV10, the best at each charge that the defect held. A relaxation stops, often at its first step in the second functional, once it is predicted to gain under 4 meV more in the first or 8 meV in the second, and that gain is counted. One that runs out of steps may have up to 50 meV left. The size correction (after Kumagai and Oba) uses a static permittivity of 9.9 to 11.7 by axis. Of two sites it is on the one that is lowest at a charge of +1, by 0.02 eV in PBEsol. Its other charges were started only there, and on another site its levels may differ.", "Only the nearest neighbours are listed, so longer bonds may be left out.", "The remaining notes are on the crystal's structure and ground state.", "The gap in r²SCAN+rVV10 is typically 20 to 30% too narrow, by our tests."], "caution": "Some of these results are doubtful; see the notes after them.", "values": {"host_band_gap_eV": 2.27, "stable_charges": null, "transition_levels": [{"charges": "+1/0", "above_valence_band_eV": null, "below_conduction_band_eV": null}]}, "structure": {"cell": {"a": 8.6, "c": 22.118}, "sites": [["Ca", "6c", 0, 0, 0.2697], ["Ca", "18h", 0.1648, 0.8352, 0.6026], ["As", "3a", 0, 0, 0], ["P", "9e", 0.5, 0, 0], ["I", "3b", 0, 0, 0.5], ["I", "9d", 0.5, 0, 0.5]], "relaxed_in": "r²SCAN+rVV10", "starting_structure": "a calculated one from the Alexandria database"}, "ground_state": {"method": "r²SCAN+rVV10", "program": "our DFT code", "energy_above_hull_meV_per_atom": 1, "magnetic_order": "none"}, "notes_on_the_results": {"notes": ["VASP then ran HSE06 on four of the defect's structures and on the perfect cell, with the atoms held. Those are the states that were stable in r²SCAN or might become so, with any other spin that lay lowest in PBEsol but that neither of the two could hold, and the hybrid hasn't tested any other charge. The valence-band top is the perfect cell's highest level, moved by r²SCAN's step from its k-point to the true top, and the gap of 2.3 eV is HSE06's by our DFT code. These values leave out spin–orbit coupling, which narrows the ground state's gap by 0.06 eV.", "The study in r²SCAN has these doubts. At a charge of 0 the electron settles on La, whose empty 4f levels r²SCAN puts too low, so that charge's energy and levels aren't settled. The hybrid ran only on its structures, so a level beside a charge of 0 isn't settled here either.", "As the Fermi level rises through the gap, the defect's charge seems to go from +1 to 0. (+1/0) isn't settled, and came out 2.16 eV above the valence-band top and 0.10 eV below the conduction-band bottom. No negative state was found to be stable in the gap (but no starting structure put a second electron into the first one's distortion).", "Counting from the valence-band top, the study from r²SCAN+rVV10's energies, in the same gap, has (+1/0) at 2.02 eV. That study's energy at a charge of 0 isn't plain r²SCAN's, whose self-interaction tends to spread a carrier. The trapped electron's energy is taken from its orbital, as calculated in the same structure without that carrier. Not all of that study's levels are settled.", "At a charge of +1, it has 3 P at 2.83 Å and 3 I at 3.43 Å, where Ca had 3 P at 2.85 Å and 3 I at 3.37 Å. At a charge of 0, with one unpaired electron and 38% of the atoms' spin on one La, it has 3 P at 2.85 Å and 3 I at 3.45 Å, where Ca had 3 P at 2.85 Å and 3 I at 3.37 Å.", "Where La has a partly filled d or f shell, its levels are less sure, since its structures and spins come from semilocal functionals, and a hybrid too can misplace such a shell. At a charge of −1 the extra electrons spread widely from each of the search's usual starting structures that settled in PBEsol, whose conduction band lies too low. So four distorted starting structures were relaxed again at a k-point where that band lies 0.35 eV higher. None gave a settled structure with those electrons localised in the gap. A DX centre isn't ruled out."], "on_the_method": {"known_error": "Twenty donors' levels were 0.13 eV from measured ones on average, but the eight deeper than 0.1 eV were 0.3 off and the worst 1.2."}}, "run_times": {"this_property": ["Our DFT code, r²SCAN single point, 2 runs (16 atoms): 11 s (25 k-points) and 24 s (108 k-points) on 4 vCPUs (Intel Xeon).", "Our DFT code, r²SCAN single point with band energies (16 atoms, 25 k-points, bands at 35 k-points): 10 s on 16 vCPUs (Intel Xeon).", "Our DFT code, r²SCAN single point with band energies, 2 runs (16 atoms): 10 s (25 k-points, bands at 3 k-points) and 22 s (50 k-points, bands at 4 k-points) on 4 vCPUs (Intel Xeon).", "Our DFT code, HSE06 single point (16 atoms, 25 k-points): 54 s on 16 vCPUs (Intel Xeon).", "Our DFT code, r²SCAN DFPT Γ-point phonons, permittivity and Born charges with their ground state (16 atoms, 50 k-points, further k-points of its own for the field's response): 1.8 min on 16 vCPUs (Intel Xeon).", "pydefect, finite-size charge corrections, 31 runs: 1 to 3 s each on 4 vCPUs, summing to 62 s.", "Its runs, timed or not, include those on the perfect crystal, and the semilocal search for the defect's structures."]}}